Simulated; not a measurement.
{"series": "Ions by the loss of NHMe from MCl2(NHMe), in the gas", "what_changes": "the central atom, M", "about": "These values are gathered from the members' own records, and the series may have further members that aren't given here. A pair of members is compared in the methods that have both. The methods disagree on it if two put it in opposite orders, each by more than any stated margin, and it's otherwise too close to tell if one is within that margin. Signs are counted likewise. A percentage is null where the mean size is within the margin. Agreement between methods doesn't show that they're right.", "quantities": [{"quantity": "the threshold at 0 K of dissociative attachment, with the electron on what is lost, in eV", "methods_and_checks": ["A threshold is the least energy that an electron has to bring for the parts at rest, with no barrier or resonance calculated, and a negative one means that the step gives out energy. Single points in PySCF, in a triple-zeta basis with diffuse functions (quadruple zeta for CCSD(T)), on ωB97X-D3(BJ) structures, with a shared spin–orbit shift and, unless the value is vertical, zero-point energy. A member may never have been made. Each ion has the lowest form that any start reached. Other isomers weren't searched for, and may lie lower. Thresholds of attachment aren't checked against measurements."], "members": [{"member": "e⁻ + ScCl2(NHMe) → ScCl2 + NHMe⁻", "note": "ωB97M-V is 0.40 eV from CCSD(T) for this value, so the main value is unsure.", "ωB97M-V": 3.65, "PBE0-D3(BJ)": 3.82, "r²SCAN-D4": 3.78, "B2GP-PLYP-D3(BJ)": 3.93, "CCSD(T)": 4.05}, {"member": "e⁻ + YCl2(NHMe) → YCl2 + NHMe⁻", "ωB97M-V": 3.65, "PBE0-D3(BJ)": 3.61, "r²SCAN-D4": 3.59, "B2GP-PLYP-D3(BJ)": 3.61, "CCSD(T)": 3.63}, {"member": "e⁻ + LaCl2(NHMe) → LaCl2 + NHMe⁻", "ωB97M-V": 3.61, "PBE0-D3(BJ)": 3.52, "r²SCAN-D4": 3.44, "B2GP-PLYP-D3(BJ)": 3.53, "CCSD(T)": 3.54}, {"member": "e⁻ + BCl2(NHMe) → BCl2 + NHMe⁻", "ωB97M-V": 5.29, "PBE0-D3(BJ)": 5.18, "r²SCAN-D4": 4.98, "B2GP-PLYP-D3(BJ)": 5.21, "CCSD(T)": 5.17}, {"member": "e⁻ + AlCl2(NHMe) → AlCl2 + NHMe⁻", "ωB97M-V": 3.93, "PBE0-D3(BJ)": 3.77, "r²SCAN-D4": 3.72, "B2GP-PLYP-D3(BJ)": 3.89, "CCSD(T)": 3.89}, {"member": "e⁻ + PCl2(NHMe) → PCl2 + NHMe⁻", "ωB97M-V": 2.97, "PBE0-D3(BJ)": 2.91, "r²SCAN-D4": 2.78, "B2GP-PLYP-D3(BJ)": 2.92, "CCSD(T)": 2.9}, {"member": "e⁻ + AsCl2(NHMe) → AsCl2 + NHMe⁻", "ωB97M-V": 2.38, "PBE0-D3(BJ)": 2.41, "r²SCAN-D4": 2.31, "B2GP-PLYP-D3(BJ)": 2.43, "CCSD(T)": 2.4}, {"member": "e⁻ + SbCl2(NHMe) → SbCl2 + NHMe⁻", "ωB97M-V": 2.23, "PBE0-D3(BJ)": 2.26, "r²SCAN-D4": 2.18, "B2GP-PLYP-D3(BJ)": 2.29, "CCSD(T)": 2.26}], "agreement": {"margin": 0.05, "all methods": {"on_each_member's_sign": {"agree": 8, "disagree": 0}, "on_each_pair's_order": {"agree": 24, "disagree": 1, "too_close_to_tell": 3}}, "PBE0-D3(BJ) against ωB97M-V": {"on_each_member's_sign": {"agree": 8, "disagree": 0}, "on_each_pair's_order": {"agree": 24, "disagree": 0, "too_close_to_tell": 4}, "mean_difference": -0.0288, "mean_absolute_difference_as_percent_of_the_mean_size": 2.5, "mean_absolute_difference_in_changes_between_members_as_percent_of_their_mean_size": 10.8}, "r²SCAN-D4 against ωB97M-V": {"on_each_member's_sign": {"agree": 8, "disagree": 0}, "on_each_pair's_order": {"agree": 24, "disagree": 1, "too_close_to_tell": 3}, "mean_difference": -0.116, "mean_absolute_difference_as_percent_of_the_mean_size": 4.3, "mean_absolute_difference_in_changes_between_members_as_percent_of_their_mean_size": 14.0}, "B2GP-PLYP-D3(BJ) against ωB97M-V": {"on_each_member's_sign": {"agree": 8, "disagree": 0}, "on_each_pair's_order": {"agree": 24, "disagree": 0, "too_close_to_tell": 4}, "mean_difference": 0.0125, "mean_absolute_difference_as_percent_of_the_mean_size": 2.5, "mean_absolute_difference_in_changes_between_members_as_percent_of_their_mean_size": 11.3}, "CCSD(T) against ωB97M-V": {"on_each_member's_sign": {"agree": 8, "disagree": 0}, "on_each_pair's_order": {"agree": 24, "disagree": 1, "too_close_to_tell": 3}, "mean_difference": 0.0162, "mean_absolute_difference_as_percent_of_the_mean_size": 2.8, "mean_absolute_difference_in_changes_between_members_as_percent_of_their_mean_size": 14.2}}}, {"quantity": "the threshold at 0 K of dissociative ionisation, in eV", "methods_and_checks": ["A threshold is the least energy that an electron has to bring for the parts at rest, with no barrier or resonance calculated, and a negative one means that the step gives out energy. Single points in PySCF, in a triple-zeta basis with diffuse functions (quadruple zeta for CCSD(T)), on ωB97X-D3(BJ) structures, with a shared spin–orbit shift and, unless the value is vertical, zero-point energy. A member may never have been made. Each ion has the lowest form that any start reached. Other isomers weren't searched for, and may lie lower. The check that follows covers only the members that are marked as within it. On 16 measured thresholds of dissociative ionisation (of halomethanes, three hydrides and three carbonyls), ωB97M-V is off by a mean of 0.25 eV (2.1%), which passes the limit of 3% that was set beforehand, as do its trends."], "members": [{"member": "e⁻ + ScCl2(NHMe) → ScCl2⁺ + NHMe + 2 e⁻", "ωB97M-V": 11.21, "PBE0-D3(BJ)": 11.1, "r²SCAN-D4": 10.97, "B2GP-PLYP-D3(BJ)": 11.3, "CCSD(T)": 11.41}, {"member": "e⁻ + YCl2(NHMe) → YCl2⁺ + NHMe + 2 e⁻", "ωB97M-V": 10.6, "PBE0-D3(BJ)": 10.46, "r²SCAN-D4": 10.36, "B2GP-PLYP-D3(BJ)": 10.6, "CCSD(T)": 10.71}, {"member": "e⁻ + LaCl2(NHMe) → LaCl2⁺ + NHMe + 2 e⁻", "ωB97M-V": 9.86, "PBE0-D3(BJ)": 9.73, "r²SCAN-D4": 9.62, "B2GP-PLYP-D3(BJ)": 9.84, "CCSD(T)": 9.92}, {"member": "e⁻ + BCl2(NHMe) → BCl2⁺ + NHMe + 2 e⁻", "ωB97M-V": 12.88, "PBE0-D3(BJ)": 12.89, "r²SCAN-D4": 12.71, "B2GP-PLYP-D3(BJ)": 12.87, "CCSD(T)": 12.95}, {"member": "e⁻ + AlCl2(NHMe) → AlCl2⁺ + NHMe + 2 e⁻", "ωB97M-V": 12.05, "PBE0-D3(BJ)": 11.98, "r²SCAN-D4": 11.93, "B2GP-PLYP-D3(BJ)": 12.07, "CCSD(T)": 12.14}, {"member": "e⁻ + PCl2(NHMe) → PCl2⁺ + NHMe + 2 e⁻", "ωB97M-V": 11.85, "PBE0-D3(BJ)": 11.88, "r²SCAN-D4": 11.72, "B2GP-PLYP-D3(BJ)": 11.88, "CCSD(T)": 11.93}, {"member": "e⁻ + AsCl2(NHMe) → AsCl2⁺ + NHMe + 2 e⁻", "ωB97M-V": 11.38, "PBE0-D3(BJ)": 11.35, "r²SCAN-D4": 11.23, "B2GP-PLYP-D3(BJ)": 11.39, "CCSD(T)": 11.45}, {"member": "e⁻ + SbCl2(NHMe) → SbCl2⁺ + NHMe + 2 e⁻", "ωB97M-V": 10.95, "PBE0-D3(BJ)": 10.86, "r²SCAN-D4": 10.77, "B2GP-PLYP-D3(BJ)": 10.93, "CCSD(T)": 10.98}], "agreement": {"margin": 0.05, "all methods": {"on_each_member's_sign": {"agree": 8, "disagree": 0}, "on_each_pair's_order": {"agree": 27, "disagree": 0, "too_close_to_tell": 1}}, "PBE0-D3(BJ) against ωB97M-V": {"on_each_member's_sign": {"agree": 8, "disagree": 0}, "on_each_pair's_order": {"agree": 28, "disagree": 0}, "mean_difference": -0.0662, "mean_absolute_difference_as_percent_of_the_mean_size": 0.7, "mean_absolute_difference_in_changes_between_members_as_percent_of_their_mean_size": 6.9}, "r²SCAN-D4 against ωB97M-V": {"on_each_member's_sign": {"agree": 8, "disagree": 0}, "on_each_pair's_order": {"agree": 28, "disagree": 0}, "mean_difference": -0.184, "mean_absolute_difference_as_percent_of_the_mean_size": 1.6, "mean_absolute_difference_in_changes_between_members_as_percent_of_their_mean_size": 5.3}, "B2GP-PLYP-D3(BJ) against ωB97M-V": {"on_each_member's_sign": {"agree": 8, "disagree": 0}, "on_each_pair's_order": {"agree": 28, "disagree": 0}, "mean_difference": 0.0125, "mean_absolute_difference_as_percent_of_the_mean_size": 0.2, "mean_absolute_difference_in_changes_between_members_as_percent_of_their_mean_size": 3.6}, "CCSD(T) against ωB97M-V": {"on_each_member's_sign": {"agree": 8, "disagree": 0}, "on_each_pair's_order": {"agree": 27, "disagree": 0, "too_close_to_tell": 1}, "mean_difference": 0.0887, "mean_absolute_difference_as_percent_of_the_mean_size": 0.8, "mean_absolute_difference_in_changes_between_members_as_percent_of_their_mean_size": 4.8}}}, {"quantity": "the threshold at 0 K of dissociative attachment, with the electron on what remains, in eV", "methods_and_checks": ["A threshold is the least energy that an electron has to bring for the parts at rest, with no barrier or resonance calculated, and a negative one means that the step gives out energy. Single points in PySCF, in a triple-zeta basis with diffuse functions (quadruple zeta for CCSD(T)), on ωB97X-D3(BJ) structures, with a shared spin–orbit shift and, unless the value is vertical, zero-point energy. A member may never have been made. Each ion has the lowest form that any start reached. Other isomers weren't searched for, and may lie lower. Thresholds of attachment aren't checked against measurements."], "members": [{"member": "e⁻ + ScCl2(NHMe) → ScCl2⁻ + NHMe", "note": "In the reference determinant of CCSD(T), ScCl2⁻ is a mixture of spins (⟨S²⟩ is 0.34, against 0.00 for a pure singlet), which makes CCSD(T) less sure.", "ωB97M-V": 2.47, "PBE0-D3(BJ)": 2.59, "r²SCAN-D4": 2.6, "B2GP-PLYP-D3(BJ)": 2.67, "CCSD(T)": 2.73}, {"member": "e⁻ + YCl2(NHMe) → YCl2⁻ + NHMe", "ωB97M-V": 2.45, "PBE0-D3(BJ)": 2.52, "r²SCAN-D4": 2.65, "B2GP-PLYP-D3(BJ)": 2.45, "CCSD(T)": 2.43}, {"member": "e⁻ + LaCl2(NHMe) → LaCl2⁻ + NHMe", "ωB97M-V": 2.72, "PBE0-D3(BJ)": 2.67, "r²SCAN-D4": 2.5, "B2GP-PLYP-D3(BJ)": 2.62, "CCSD(T)": 2.53}, {"member": "e⁻ + BCl2(NHMe) → BCl2⁻ + NHMe", "ωB97M-V": 4.25, "PBE0-D3(BJ)": 4.28, "r²SCAN-D4": 4.14, "B2GP-PLYP-D3(BJ)": 4.34, "CCSD(T)": 4.18}, {"member": "e⁻ + AlCl2(NHMe) → AlCl2⁻ + NHMe", "ωB97M-V": 1.89, "PBE0-D3(BJ)": 1.82, "r²SCAN-D4": 1.88, "B2GP-PLYP-D3(BJ)": 2.01, "CCSD(T)": 1.98}, {"member": "e⁻ + PCl2(NHMe) → PCl2⁻ + NHMe", "ωB97M-V": 1.73, "PBE0-D3(BJ)": 1.7, "r²SCAN-D4": 1.61, "B2GP-PLYP-D3(BJ)": 1.75, "CCSD(T)": 1.71}, {"member": "e⁻ + AsCl2(NHMe) → AsCl2⁻ + NHMe", "note": "The methods disagree on the spin of AsCl2⁻: the triplet is lower in r²SCAN-D4, by up to 0.04 eV. The relaxed AsCl2⁻ is taken as the singlet in every method.", "ωB97M-V": 1.0, "PBE0-D3(BJ)": 1.02, "r²SCAN-D4": 0.96, "B2GP-PLYP-D3(BJ)": 1.08, "CCSD(T)": 1.05}, {"member": "e⁻ + SbCl2(NHMe) → SbCl2⁻ + NHMe", "note": "The methods disagree on the spin of SbCl2⁻: the triplet is lower in PBE0-D3(BJ) and r²SCAN-D4, by up to 0.10 eV. The relaxed SbCl2⁻ is taken as the singlet in every method.", "ωB97M-V": 0.73, "PBE0-D3(BJ)": 0.74, "r²SCAN-D4": 0.7, "B2GP-PLYP-D3(BJ)": 0.83, "CCSD(T)": 0.81}], "agreement": {"margin": 0.05, "all methods": {"on_each_member's_sign": {"agree": 8, "disagree": 0}, "on_each_pair's_order": {"agree": 25, "disagree": 2, "too_close_to_tell": 1}}, "PBE0-D3(BJ) against ωB97M-V": {"on_each_member's_sign": {"agree": 8, "disagree": 0}, "on_each_pair's_order": {"agree": 27, "disagree": 0, "too_close_to_tell": 1}, "mean_difference": 0.0125, "mean_absolute_difference_as_percent_of_the_mean_size": 2.3, "mean_absolute_difference_in_changes_between_members_as_percent_of_their_mean_size": 5.9}, "r²SCAN-D4 against ωB97M-V": {"on_each_member's_sign": {"agree": 8, "disagree": 0}, "on_each_pair's_order": {"agree": 25, "disagree": 2, "too_close_to_tell": 1}, "mean_difference": -0.025, "mean_absolute_difference_as_percent_of_the_mean_size": 5.0, "mean_absolute_difference_in_changes_between_members_as_percent_of_their_mean_size": 12.5}, "B2GP-PLYP-D3(BJ) against ωB97M-V": {"on_each_member's_sign": {"agree": 8, "disagree": 0}, "on_each_pair's_order": {"agree": 26, "disagree": 0, "too_close_to_tell": 2}, "mean_difference": 0.0637, "mean_absolute_difference_as_percent_of_the_mean_size": 4.1, "mean_absolute_difference_in_changes_between_members_as_percent_of_their_mean_size": 8.2}, "CCSD(T) against ωB97M-V": {"on_each_member's_sign": {"agree": 8, "disagree": 0}, "on_each_pair's_order": {"agree": 26, "disagree": 1, "too_close_to_tell": 1}, "mean_difference": 0.0225, "mean_absolute_difference_as_percent_of_the_mean_size": 4.5, "mean_absolute_difference_in_changes_between_members_as_percent_of_their_mean_size": 12.0}}}]}